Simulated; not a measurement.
{"formula": "Y4Cu3Bi8", "space_group": "P-4m2", "property": "optical response and colour of a metal", "method": {"name": "r²SCAN+rVV10", "program": "dft", "known_error": "In our tests on 21 metals, its reflectance near 633 nm missed the measured one by 4 percentage points in the median, but by 19 to 28 in copper, TiN and AuAl₂, and in an earlier test by 38 in VN."}, "notes": ["The spectrum is that of independent particles, without local fields or spin–orbit coupling. The free electrons' damping isn't calculated, but taken as 0.1 eV. The transitions between bands are smeared by 0.1 eV, and their lifetimes, which would smooth peaks and dips, are left out.", "A reflectance is a flat surface's at normal incidence, and the colour is that of its mirror reflection in daylight. They and ε are means over polarisations. The film is free-standing and has that mean ε, and the sunlight is AM1.5G. The sphere is far smaller than the wavelength, and a value for a range is a mean over photon energy. The dip is the lowest clear local minimum from 390 to 750 nm, and its place is only rough.", "r²SCAN+rVV10 puts the filled d bands of Cu too high, so any transitions from them begin too low, in a true metal by some tenths of an eV.", "The lowest plasmon is taken as the first energy at which ε₁ rises through zero with an ε₂ under 2, or under 5 if that zero is sharp. The strongest peak of energy loss can lie far higher. Over 8 eV ε₁ often grazes zero, so the plasmon can be many eV wide, and another zero could have counted. Its energy hasn't been tested against measurement."], "structure": {"cell": {"a": 4.476, "c": 19.148}, "sites": [["Y", "2g", 0, 0.5, 0.1209], ["Y", "2g", 0, 0.5, 0.6135], ["Cu", "1a", 0, 0, 0], ["Cu", "1b", 0.5, 0.5, 0], ["Cu", "1c", 0.5, 0.5, 0.5], ["Bi", "2e", 0, 0, 0.2521], ["Bi", "2f", 0.5, 0.5, 0.254], ["Bi", "2g", 0, 0.5, 0.4273], ["Bi", "2g", 0, 0.5, 0.918]], "relaxed_in": "r²SCAN+rVV10", "starting_structure": "a calculated one, made by putting other elements into a structure from the Materials Project or the Crystallography Open Database and relaxing it with the learned potential PET-OMat"}, "values": {"unscreened_plasma_energy_of_free_electrons_eV": 4.52, "least_unscreened_plasma_energy_over_polarisations_eV": 1.85, "polarisation_of_plasmon_and_onset": "across c", "lowest_plasmon_eV": 14.24, "interband_onset_eV": null, "reflectance_percent": {"450 nm": 54, "550 nm": 50, "633 nm": 51, "650 nm": 51}, "permittivity_at_633_nm": {"ε1": 3.5, "ε2": 17}, "dip_in_reflectance": {"wavelength_nm": 560, "reflectance_percent": 50}, "interband_ε2": {"0.5 eV": 56, "0.75 eV": 30, "1 eV": 23, "1.25 eV": 18, "1.5 eV": 15, "2 eV": 17, "3 eV": 16, "5 eV": 7.1}, "colour_CIELAB": {"L*": 76, "a*": 2, "b*": -3, "C*": 3}, "sunlight_absorbed_by_an_opaque_piece_percent": 41, "daylight_through_a_10_nm_film_percent": 24, "width_of_hyperbolic_range_eV": 0.0, "absorption_of_a_small_sphere_in_water_um2_per_um3": {"400 to 700 nm": 14, "700 to 1350 nm": 5.9}, "mean_interband_ε2_from_800_to_2500_nm": 25}, "ground_state": {"method": "r²SCAN+rVV10", "program": "dft", "energy_above_hull_meV_per_atom": 68, "magnetic_order": "none"}, "notes_on_the_results": {"notes": ["The free electrons' plasma energy is 4.52 eV (5.4 across c and 1.9 along c). The plasmon is given for light polarised across c, where the crystal conducts best. That polarisation's ε₁ first rises through zero at 2.16 eV, but with an ε₂ of 15 that is too damped to count as a plasmon. The lowest zero that is sharp, or has little loss, is the plasmon at 14.24 eV.", "Up to 8 eV, the mean ε₂ of the transitions between bands has a local peak of 20 at 2.6 eV. For light polarised across c, the ε₂ of the transitions between bands is already over 1 at 0.3 eV, the lowest energy that is looked at, so no onset is given. A clear window, in which it stays under 1 just above the plasmon, is looked for only where the plasmon lies under 5 eV.", "At 633 nm, by axis, ε is −2.1 + 15i across c and 15 + 20i along c. Depending on the polarisation, it reflects 52% across c and 49% along c, a contrast of 3 points.", "The absorption of a small sphere of it in water has no strong, clear peak between 0.5 and 5 eV, but rises to 75 μm² per μm³ by 5 eV. The sphere's plasmon needs ε₁ near −3.5 and a small ε₂.", "From 0.52 eV to 2.16 eV, ε₁ is negative for one polarisation and positive for another, and that is the widest of several such stretches. But to count as hyperbolic it has to be larger in size than ε₂ in both, and no such range is 0.05 eV wide. Within that stretch it comes nearest at 1.48 eV, where ε is −11 + 16i across c and 9.5 + 14i along c."]}, "run_times": {"this_property": ["r²SCAN+rVV10 single point with independent-particle optics (15 atoms, 196 k-points, 98-point k-mesh for the optics, 238 bands, k·p interpolation between the k-points): 63 s on 16 vCPUs (AMD EPYC)."]}}